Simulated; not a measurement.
{"formula": "CaZrO3", "space_group": "Cmcm", "property": "effective masses", "method": {"name": "r²SCAN without spin–orbit coupling or phonons, as the bare bands' conductivity masses, averaged over each edge's carriers at 300 K", "program": "The DFT code and BoltzTraP2 26.3.1", "known_error": "In our tests against HSE06 with spin–orbit coupling, r²SCAN's mean masses were 8% off for the electrons of 12 semiconductors and 13% off for the holes of nine, which were mostly too light."}, "notes": ["A carrier's mass is the harmonic mean over directions.", "The distance to the next band is the least at one k-point, among the states within 0.1 eV of the edge.", "Coordinates of k are in the reciprocal axes of the conventional cell.", "The remaining notes are on the crystal's structure and ground state.", "The gap in r²SCAN is typically 20 to 30% too narrow, by our tests."], "values": {"electron_mass_mₑ": 0.83, "electron_masses_by_direction_mₑ": {"along a": 0.53, "along b": 1.0, "along c": 1.4}, "electron_density_of_states_mass_mₑ": 0.89, "effective_density_of_conduction_states_at_300_K_per_cm3": 2.1e+19, "conduction_bottom_at": "zone-boundary point k = (0, 1, 0)", "distance_to_the_next_conduction_band_eV": 0.57, "hole_mass_mₑ": 1.2, "hole_masses_by_direction_mₑ": {"along c": 0.61, "along a": 1.6, "along b": 3.7}, "hole_density_of_states_mass_mₑ": 1.4, "effective_density_of_valence_states_at_300_K_per_cm3": 4.1e+19, "valence_top_at": "Γ", "distance_to_the_next_valence_band_eV": 0.18}, "structure": {"cell": {"a": 3.175, "b": 10.395, "c": 7.657}, "sites": [["Ca", "4c", 0, 0.2601, 0.25], ["Zr", "4a", 0, 0, 0], ["O", "4c", 0, 0.9196, 0.25], ["O", "8f", 0, 0.372, 0.5605]], "relaxed_in": "r²SCAN", "starting_structure": "a calculated one from the Open Quantum Materials Database"}, "ground_state": {"method": "r²SCAN", "program": "dft", "energy_above_hull_meV_per_atom": 57, "magnetic_order": "none"}, "notes_on_the_results": {"notes": ["The remaining notes are on the crystal's structure and ground state.", "The crystal lies 57 meV per atom above another structure of this formula, a measured one (COD 1532747) in space group Pnma."]}, "run_times": {"this_property": ["r²SCAN single point with band energies (10 atoms, 80 k-points, bands at 88 k-points): 14 s on 4 vCPUs (Intel Xeon).", "r²SCAN single point with band energies, 4 runs (10 atoms, 80 k-points): from 4 s (bands at 251 k-points) to 9 s (bands at 284 k-points) on 16 vCPUs, summing to 21 s.", "BoltzTraP2, band interpolation and Boltzmann transport (10 atoms, 6 bands, 587 irreducible k-points): 7 s on 4 vCPUs (Intel Xeon).", "Together these used 7.0 vCPU-minutes."]}}